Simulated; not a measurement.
{"formula": "Mg2Sn", "space_group": "Fm-3m", "property": "the elastic constants, and the bulk, shear and Young's moduli, in a hybrid", "method": {"name": "small strains in a hybrid, starting from the crystal as relaxed in r²SCAN0", "program": "dft", "run_in": "r²SCAN0", "as_run": ["The DFT code strained the relaxed crystal in r²SCAN0. Its stresses aren't corrected for its coarse k-mesh, since r²SCAN's gap is so narrow that a strain may close it."], "in_general": "The crystal is strained slightly along each independent direction, in the hybrid that relaxed it and its own magnetic order. Each cell's atoms are relaxed on a coarse k-mesh, and r²SCAN's change of stress on a fine one corrects for that, except in a magnetic or correlated insulator, or where a strain nearly closes r²SCAN's gap. The moduli are Hill's means at 0 K. The DFT code relaxes the crystal and each strained cell's atoms, and gives the stresses. Our own scripts combine them and fit the constants."}, "caution": "Some of these results are doubtful; see the notes after them.", "values": {"bulk_modulus_in_GPa": 49, "shear_modulus_in_GPa": 38, "Young's_modulus_in_GPa": 91}, "structure": {"cell": {"a": 6.735}, "sites": [["Mg", "8c", 0.25, 0.25, 0.25], ["Sn", "4a", 0, 0, 0]], "relaxed_in": "r²SCAN0", "starting_structure": "a measured one from the Crystallography Open Database"}, "notes_on_the_results": {"notes": ["The DFT code strained the relaxed crystal in r²SCAN0. Its stresses aren't corrected for its coarse k-mesh, since r²SCAN's gap is so narrow that a strain may close it.", "Elastic constants in GPa (atoms relaxed under strains of about 1%): C₁₁ = 94.2, C₁₂ = 26.0, C₄₄ = 41.5.", "A polycrystal, by Hill's mean: bulk modulus 48.7 GPa, shear modulus 38.3 GPa, Young's modulus 91.1 GPa, Poisson's ratio 0.19."]}, "run_times": {"this_calculation": ["r²SCAN0 relaxation in a fixed cell for the elastic constants, 3 runs (3 atoms, 5×5×5 k-mesh): from 8 s (1 step) to 2.0 min (4 steps) on 16 vCPUs, summing to 2.5 min."]}}